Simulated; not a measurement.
{"formula": "K4SnO4", "space_group": "P-1", "property": "point defect", "of": {"defect": "Cl on O's site", "site": ["O", "2i", 0.1324, 0.66, 0.585]}, "method": {"name": "HSE06 supercell at one k-point, with the atoms held where r²SCAN left them after a search in PBEsol, and corrected for its size", "program": "VASP 6.6.1, with our DFT code for the band gap and the permittivities, and pydefect 0.10.1 for the correction"}, "notes": ["VASP then ran HSE06 on three of the defect's structures and on the perfect cell, with the atoms held. Those are the states that were stable in r²SCAN or might become so, and the hybrid hasn't tested any other charge. The valence-band top is the perfect cell's highest level, moved by r²SCAN's step from its k-point to the true top, and the gap of 4.0 eV is HSE06's by our DFT code. These values leave out spin–orbit coupling, which hardly changes the ground state's gap.", "Only the nearest neighbours are listed, so longer bonds may be left out.", "The remaining notes are on the crystal's structure and ground state.", "The gap in r²SCAN is typically 20 to 30% too narrow, by our tests."], "caution": "Some of these results are doubtful; see the notes after them.", "structure": {"cell": {"a": 6.502, "b": 6.516, "c": 9.736, "alpha": 71.77, "beta": 79.76, "gamma": 67.15}, "sites": [["K", "2i", 0.2224, 0.4604, 0.1157], ["K", "2i", 0.2417, 0.2622, 0.5258], ["K", "2i", 0.2573, 0.9129, 0.3314], ["K", "2i", 0.2746, 0.0112, 0.9409], ["Sn", "2i", 0.2785, 0.6549, 0.7467], ["O", "2i", 0.0327, 0.7964, 0.8787], ["O", "2i", 0.1324, 0.66, 0.585], ["O", "2i", 0.4641, 0.3419, 0.8544], ["O", "2i", 0.4679, 0.8468, 0.6921]], "relaxed_in": "r²SCAN", "starting_structure": "a measured one from the Crystallography Open Database"}, "values": {"host_band_gap_eV": 4.01, "stable_charges": [1, 0, -1], "transition_levels": [{"charges": "+1/0", "above_valence_band_eV": 3.2, "below_conduction_band_eV": 0.81}, {"charges": "0/-1", "above_valence_band_eV": 3.4, "below_conduction_band_eV": 0.61}]}, "ground_state": {"method": "r²SCAN", "program": "our DFT code", "energy_above_hull_meV_per_atom": 0, "magnetic_order": "none"}, "notes_on_the_results": {"notes": ["Charges from +1 to −1 were calculated, in a supercell of 54 atoms whose images lie 10.7 Å apart. There, at one mean-value k-point, away from Γ, VASP relaxed 13 defect structures with PBEsol, and then, with r²SCAN, the best at each charge that the defect held. A relaxation stops, often at its first step in the second functional, once it is predicted to gain under 4 meV more in the first or 8 meV in the second, and that gain is counted. One that runs out of steps may have up to 50 meV left. The size correction (after Kumagai and Oba) uses a static permittivity of 6.7 to 8.1 by axis. Of three sites it is on the one that is lowest at a charge of +1, by 0.02 and 0.11 eV in PBEsol. Its other charges were started only there, and on another site its levels may differ. Of the four sites that O has, only three were calculated.", "As the Fermi level rises through the gap, the defect's charge goes from +1 to 0, then −1. (+1/0) lies 3.20 eV above the valence-band top and 0.81 eV below the conduction-band bottom. (0/−1) lies 3.40 eV above the valence-band top and 0.61 eV below the conduction-band bottom.", "Counting from the valence-band top, the study from r²SCAN's energies, in the same gap, has (+1/0) at 3.00 eV; (0/−1) at 3.31 eV.", "At a charge of +1, it has 1 Sn at 2.51 Å and 5 K at 2.92 to 3.42 Å, where O had 1 Sn at 1.96 Å and 5 K at 2.63 to 3.47 Å. At a charge of 0, with one unpaired electron and 75% of the atoms' spin on one Sn and two O, it has 5 K at 2.79 to 3.25 Å and 1 Sn at 2.92 Å, where O had 1 Sn at 1.96 Å and 4 K at 2.63 to 3.17 Å, and lies 0.8 Å off the site, and one K atom has moved 1.0 Å away from the defect's site. At a charge of −1, it has 4 K at 2.72 to 2.99 Å, where O had 1 Sn at 1.96 Å and 4 K at 2.63 to 3.17 Å (of which 1 Sn is now 3.34 Å away), and lies 1.4 Å off the site, and one K atom has moved 1.2 Å away from the defect's site.", "The charge 0 is stable by only 0.10 eV, which is within this method's error, so it may not be stable at all. HSE06 often makes so wide a gap too narrow, by a few tenths of an eV or, in the widest, by over 2 eV, so levels may lie further from one edge or both than is given, and one just inside the true gap may be missed."], "on_the_method": {"known_error": "Twenty donors' levels were 0.13 eV from measured ones on average, but the eight deeper than 0.1 eV were 0.3 off and the worst 1.2."}}, "run_times": {"this_property": ["Our DFT code, r²SCAN single point (18 atoms, 32 k-points): 11 s on 4 vCPUs (AMD EPYC 9R14).", "Our DFT code, HSE06 single point with band energies (18 atoms, 32 k-points, bands at 1 k-point): 6.8 min on 16 vCPUs (AMD EPYC).", "Our DFT code, r²SCAN single point with band energies (18 atoms, 60 k-points, bands at 4 k-points): 9 s on 16 vCPUs (AMD EPYC).", "Our DFT code, r²SCAN DFPT Γ-point phonons, permittivity and Born charges with their ground state (18 atoms, 32 k-points, further k-points of its own for the field's response): 52 s on 16 vCPUs (AMD EPYC).", "pydefect, finite-size charge corrections, 14 runs: 2 to 3 s each on 4 vCPUs, summing to 29 s.", "Its runs, timed or not, include those on the perfect crystal, and the semilocal search for the defect's structures."]}}